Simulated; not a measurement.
{"formula": "Cu2ZnGeSe4", "space_group": "I-42m", "property": "relaxed structure and ground state", "method": {"name": "r²SCAN", "program": "VASP 6.6.1", "in_general": "The crystal is relaxed with density functional theory in VASP, a plane-wave PAW code, using r²SCAN, a meta-GGA functional, with spin. DFT starts from a learned potential's guess (PET-MAD or PET-OMat) where that lies near the starting structure, and from the starting structure too where the guess goes far. A few collinear magnetic orders are tried wherever a moment survives, and the relaxation keeps the starting symmetry unless such an order lowers it. All this is at 0 K, for perfectly ordered crystals, without zero-point energy, spin–orbit coupling, a Hubbard U or long-range dispersion forces. VASP gives the energies, forces and stresses, and our own optimiser moves the atoms and the cell, with the stress corrected for the finite cutoff."}, "structure": {"cell": {"a": 5.579, "c": 11.186}, "sites": [["Cu", "4d", 0, 0.5, 0.25], ["Zn", "2a", 0, 0, 0], ["Ge", "2b", 0, 0, 0.5], ["Se", "8i", 0.2451, 0.2451, 0.3708]], "relaxed_in": "r²SCAN", "starting_structure": "a calculated one from the Materials Project", "before_relaxation": {"space_group": "I-42m", "cell": {"a": 5.653, "c": 11.291}, "sites": [["Cu", "4d", 0, 0.5, 0.25], ["Zn", "2a", 0, 0, 0], ["Ge", "2b", 0, 0, 0.5], ["Se", "8i", 0.2456, 0.2456, 0.3699]]}}, "values": {"volume_Å3_per_atom": 21.76, "density_g_per_cm3": 5.54, "formation_energy_eV_per_atom": -0.436, "cohesive_energy_eV_per_atom": 3.34, "band_gap_eV": 0.07, "least_direct_gap_eV": 0.07, "magnetic_order": "none"}, "notes_on_the_results": {"notes": ["Relaxed Cu₂ZnGeSe₄: space group I-42m, 8 atoms in the primitive cell, 21.76 Å³ per atom, 5.54 g/cm³", "Neighbours: Cu has 4 Se at 2.39 Å [CuSe₄ tetrahedron]. Zn has 4 Se at 2.48 Å [ZnSe₄ tetrahedron]. Ge has 4 Se at 2.41 Å [GeSe₄ tetrahedron]. Se has 2 Cu at 2.39 Å, 1 Ge at 2.41 Å and 1 Zn at 2.48 Å. The shortest Cu–Cu distance is 3.94 Å, Zn–Ge 3.94 Å, Cu–Zn 3.95 Å and Cu–Ge 3.95 Å.", "Formation energy: −0.436 eV per atom, from fcc Cu (space group Fm-3m), hcp Zn (space group P6_3/mmc), Ge (space group Fd-3m) and trigonal Se (space group P3_121).", "Magnetism: no moments. No lower state came from starting with parallel spins.", "Band gap (r²SCAN): 0.07 eV, direct, at Γ."]}, "run_times": {"this_calculation": ["VASP, r²SCAN single point, 4 runs (8 atoms): from 78 s (147 k-points, light settings) to 2.7 min (147 k-points, spin-polarised, light settings) on 4 vCPUs (AMD EPYC), summing to 7.9 min.", "The learned potential PET-OMat, finite-difference Hessian to precondition DFT's relaxation (8 atoms): 14 s on 4 vCPUs (AMD EPYC).", "VASP, r²SCAN relaxation (8 atoms, 147 k-points, 3 steps): 2.4 min on 16 vCPUs (Intel Xeon).", "VASP, r²SCAN single point with band energies (8 atoms, 245 k-points, bands at 76 k-points): 1.8 min on 16 vCPUs (AMD EPYC).", "Together these used 99 vCPU-minutes."]}}